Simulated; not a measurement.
{"formula": "NaI", "space_group": "Fm-3m", "property": "the optical frequencies, with the atoms that move in each", "method": {"name": "lattice dynamics at Γ, starting from the crystal as relaxed in r²SCAN-L", "program": "VASP 6.6.1", "run_in": "r²SCAN-L", "as_run": ["VASP calculated the vibrations at Γ from displacements in r²SCAN-L, for the relaxed crystal."], "in_general": "The harmonic frequencies at the zone centre of the primitive cell are calculated in the ground state's own method and magnetic order, for a metal or an insulator. They leave out the longitudinal shift, anharmonicity and the rest of the zone, so they can't show that a crystal is stable. Against 15 or more crystals' measurements, r²SCAN's and HSE06's highest frequency was typically 2 or 3% off, more if soft. Our DFT code gives the force constants, or VASP the forces on displaced atoms, from which our own scripts take them. The scripts impose the crystal's symmetry and the acoustic sum rule, and find the modes."}, "notes": ["VASP calculated the vibrations at Γ from displacements in r²SCAN-L, for the relaxed crystal."], "values": {"lowest_optical_vibration_at_Γ_in_cm⁻¹": 115, "highest_vibration_at_Γ_without_the_longitudinal_shift_in_cm⁻¹": 115}, "structure": {"cell": {"a": 6.432}, "sites": [["Na", "4a", 0, 0, 0], ["I", "4b", 0.5, 0.5, 0.5]], "relaxed_in": "r²SCAN-L", "starting_structure": "a measured one from the Crystallography Open Database"}, "notes_on_the_results": {"notes": ["Optical vibrations at Γ in cm⁻¹: 115 (×3). Its kinetic energy is 85% Na and 15% I. In a polar crystal these are the transverse frequencies.", "Each element's frequency in cm⁻¹, if one of its atoms moved in every primitive cell, all in step, with the other atoms held, as a root mean square over sites and directions: Na 106 and I 45. The root mean square of all the frequencies at Γ, with the three acoustic ones as zero, is 81 cm⁻¹."]}, "run_times": {"this_calculation": ["VASP, r²SCAN-L forces in one displaced cell for Γ phonons, 4 runs (2 atoms, 5×5×5 k-mesh): 31 to 35 s each on 16 vCPUs (AMD EPYC), summing to 2.2 min."]}}